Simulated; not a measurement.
{"formula": "Y5Pt2", "space_group": "C2/c", "property": "relaxed structure and formation energy", "method": {"name": "r²SCAN", "program": "dft", "known_error": "On alloys and other crystals with few anions or none in our tests, it missed measured formation enthalpies by 0.05 eV per atom and volumes by 1.5% on average. Its competing phases and elements may have used any of our builds. Put on one zero, their energies agreed within 0.13 meV per atom in nine of ten, but about one magnetic run in fifty ended in another state."}, "notes": ["A learned potential took the relaxation's first steps, and DFT finished it. No distortion of lower symmetry was looked for, except any that an order of spins or orbitals brings, so the crystal may be unstable against one.", "The values with spin–orbit coupling rest on a further run, with no atom moved. All the others leave it out.", "The hull is built from a list of measured and predicted phases of these elements, in the same method. Most of those were relaxed by a learned potential and then loosely by DFT, which in a few left the potential's cell as it was.", "In our tests the cohesive energies of 22 transition metals missed by 0.4 eV per atom on average, and a compound carries its elements' errors in proportion.", "The states at the Fermi level are averaged over about 0.1 eV.", "A label such as Y1 counts that element's sites, in the structure's order.", "The formation energy is relative to hcp Y (ferromagnetic in r²SCAN, unlike the real metal; the moments lower that metal by about 40 meV per Y atom) and fcc Pt.", "Our list of phases has no other structure of this formula, so none was compared."], "values": {"formation_energy_eV_per_atom": -0.857, "energy_above_hull_meV_per_atom": 3, "cohesive_energy_eV_per_atom": 5.42, "band_gap_eV": 0.0, "states_at_fermi_level_per_eV_per_atom": 1.08, "unenhanced_sommerfeld_coefficient_mJ_per_K2_per_mol_of_atoms": 2.55, "density_g_per_cm3": 7.25, "volume_Å3_per_atom": 27.3, "magnetic_order": "none", "formation_energy_with_spin_orbit_eV_per_atom": -0.853, "band_gap_with_spin_orbit_eV": 0.0, "states_at_fermi_level_with_spin_orbit_per_eV_per_atom": 1.08, "dimensions_of_bonding": 3, "is_polar": false, "nearest_neighbours_Å": {"Y–Pt": 2.79}, "neighbours": {"Y1": "4 Pt (2 at 2.92 and 2 at 2.96 Å) and 8 Y at 3.52 to 3.64 Å", "Y2": "3 Pt (1 at 2.79, 1 at 2.85 and 1 at 3.62 Å, the nearest two 135° apart) and 10 Y at 3.52 to 3.88 Å", "Y3": "3 Pt (1 at 2.84, 1 at 2.93 and 1 at 3.21 Å) and 9 Y at 3.59 to 3.75 Å", "Pt": "8 Y (7 at 2.79 to 3.21 and 1 at 3.62 Å)"}, "lowest_mixture_of_other_formulas": [{"formula": "Y3Pt", "space_group": "Pnma", "share_of_atoms": 0.571, "formation_energy_eV_per_atom": -0.756, "structure_is_from": "the Materials Project"}, {"formula": "Y2Pt", "space_group": "Pnma", "share_of_atoms": 0.429, "formation_energy_eV_per_atom": -0.998, "structure_is_from": "the Materials Project"}], "energy_above_that_mixture_meV_per_atom": 3}, "structure": {"cell": {"a": 16.56, "b": 6.583, "c": 7.059, "beta": 96.65}, "sites": [["Y", "4e", 0, 0.0634, 0.25], ["Y", "8f", 0.0948, 0.3887, 0.9228], ["Y", "8f", 0.2185, 0.0643, 0.314], ["Pt", "8f", 0.1115, 0.209, 0.5712]], "relaxed_in": "r²SCAN", "before_relaxation": {"source": "a calculated one from the Alexandria database", "space_group": "C2/c", "cell": {"a": 16.429, "b": 6.609, "c": 7.097, "beta": 96.66}, "sites": [["Y", "4e", 0, 0.0642, 0.25], ["Y", "8f", 0.0945, 0.3865, 0.9255], ["Y", "8f", 0.2199, 0.066, 0.3119], ["Pt", "8f", 0.1114, 0.2093, 0.5709]]}}, "notes_on_the_results": {"notes": ["The relaxed crystal is itself among the listed phases, one from Alexandria.", "No lower state came from starting with parallel or opposed spins."]}, "run_times": {"relaxation_and_ground_state": ["The learned potential PET-MAD, first guess at the structure, which DFT may not use (14 atoms): 12 s on 4 vCPUs (Intel Xeon).", "r²SCAN single point, 2 runs (14 atoms): 21 s (100 k-points, light settings) and 51 s (30 k-points, spin-polarised) on 4 vCPUs (AMD EPYC).", "r²SCAN single point, 18 runs: from 15 s (14 atoms, 240 k-points) to 89 s (28 atoms, 50 k-points, spin-polarised, light settings) on 16 vCPUs (AMD EPYC), summing to 10 min.", "r²SCAN relaxation (14 atoms, 120 k-points, 6 steps): 19 s on 16 vCPUs (AMD EPYC).", "r²SCAN single point with band energies (14 atoms, 120 k-points, bands at 180 k-points): 19 s on 16 vCPUs (AMD EPYC).", "r²SCAN single point with density of states (14 atoms, 50 k-points, 400-point k-mesh for the density of states): 18 s on 16 vCPUs (AMD EPYC).", "r²SCAN+SOC single point with density of states (14 atoms, 50 k-points, 400-point k-mesh for the density of states): 58 s on 16 vCPUs (AMD EPYC).", "Together these used 3.4 vCPU-hours."]}}